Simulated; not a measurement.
{"formula": "Zr2AsP", "space_group": "R3m", "property": "orbital make-up of the electronic states", "method": {"name": "r²SCAN, with Löwdin's projections of the states", "program": "our DFT code", "known_error": "In our tests on 61 crystals, our DFT code and VASP agreed within 0.05 eV on a centre and 1 point on a share nine times in ten, but another choice of orbitals often changes a share by 10 to 60% of itself, and typically moves a centre by 0.1 eV, or by 0.3 for an early metal's d and 0.7 for a metal's p."}, "notes": ["Our DFT code projects the states on free atoms' orbitals, made orthogonal by Löwdin's method, and our own script averages over energy, so counts and shares are approximate.", "A shell's centre is the mean energy of the middle 80% of its filled states, over all its element's atoms, and its marks are the means around their 10% and 90% points. Its count includes its share of the bonds, so a formally empty shell has one too.", "Energies are from the Fermi level, and states are counted down to −17 eV. A shell may have gaps between its marks, so its centre is a mean and needn't be a level. Weight in a distant band can pull a mark far out, and the centre too.", "Densities of states are of both spins, and are converged to about 5%, except beside narrow peaks and in dips. Those at the Fermi level are averaged over about 0.1 eV, so beside a steep edge they take in its tail.", "The rest of the states lies in shells that aren't named, such as most elements' outer s, or in no orbital, as between the atoms. Most metals' empty p shells aren't projected on, so their neighbours' counts and shares take in part of that weight."], "caution": "The crystal's structure or ground state is in some doubt; see the notes after the results.", "values": {"filled_shells": {"Zr 4d": {"electrons_per_atom": 3.1, "centre_eV": -3.04, "lower_mark_eV": null, "upper_mark_eV": -0.7}, "As 4s": {"electrons_per_atom": 1.5, "centre_eV": -11.25, "lower_mark_eV": -12.0, "upper_mark_eV": -9.8}, "As 4p": {"electrons_per_atom": 3.8, "centre_eV": -3.22, "lower_mark_eV": -5.1, "upper_mark_eV": -1.7}, "P 3p": {"electrons_per_atom": 3.7, "centre_eV": -4.21, "lower_mark_eV": -5.6, "upper_mark_eV": -2.6}}, "states_at_the_fermi_level_per_eV_per_atom": 0.17, "mean_states_per_eV_per_atom_in_ranges_from_the_fermi_level": {"−1.5 to 0 eV": 0.35, "−0.3 to 0 eV": 0.15, "0 to 0.3 eV": 0.22, "0 to 1.5 eV": 0.56}, "shares_at_the_fermi_level_percent": {"Zr 4d": 89, "As 4p": 3, "P 3p": 2, "the rest": 6}, "states_at_the_fermi_level_per_eV_per_atom_of_its_element": {"Zr 4d": 0.3, "As 4s": 0.002, "As 4p": 0.019, "P 3p": 0.014}}, "structure": {"cell": {"a": 3.725, "c": 19.439}, "sites": [["Zr", "3a", 0, 0, 0], ["Zr", "3a", 0, 0, 0.1835], ["As", "3a", 0, 0, 0.4239], ["P", "3a", 0, 0, 0.5925]], "relaxed_in": "r²SCAN", "starting_structure": "a calculated one from the Alexandria database"}, "ground_state": {"method": "r²SCAN", "program": "our DFT code", "energy_above_hull_meV_per_atom": 48, "magnetic_order": "none"}, "notes_on_the_results": {"notes": ["Part of Zr 4d lies far down, among the s bands, which pull its lower mark down to −8.0 eV, so that isn't given as a value.", "Within 1.5 eV of the Fermi level the density of states, per eV and atom and averaged over about 0.1 eV, is highest (0.91) at +1.20 eV. Within 1.5 eV of the Fermi level it is lowest (0.14) at −0.10 eV.", "The remaining notes are on the crystal's structure and ground state.", "The crystal lies 48 meV per atom above another structure of this formula, one built by analogy with a form of Zr₂SbP, in space group P6_3/mmc."]}, "run_times": {"this_property": ["Our DFT code, r²SCAN single point with density of states (4 atoms, 11×11×11 k-mesh, 21×21×21 k-mesh for the density of states): 32 s on 16 vCPUs (Intel Xeon)."]}}